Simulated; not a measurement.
{"formula": "Na5TlBr6", "space_group": "C2/m", "property": "relaxed structure and formation energy", "method": {"name": "r²SCAN+rVV10", "program": "our DFT code"}, "notes": ["A learned potential took the relaxation's first steps, and DFT finished it. No distortion of lower symmetry was looked for, except any that an order of spins or orbitals brings, so the crystal may be unstable against one.", "The values with spin–orbit coupling rest on a further run, with no atom moved. All the others leave it out. In our tests on six compounds, our DFT code and VASP differed by 0.01 eV per atom on average in the coupling's effect on the formation energy.", "The hull is built from a list of measured and predicted phases of these elements, in the same method. Most of those were relaxed by a learned potential and then loosely by DFT, which in a few left the potential's cell as it was.", "Without spin–orbit coupling, which lowers free atoms of Tl, Pb, Bi and Po, the cohesive energy is too high.", "A label such as Na1 counts that element's sites, in the structure's order.", "The formation energy is relative to bcc Na, hcp Tl and solid Br₂.", "Our list of phases has no other structure of this formula, so none was compared.", "Without spin–orbit coupling, the gap in r²SCAN+rVV10 of a halide of Tl or Pb is typically about 10% too narrow.", "With spin–orbit coupling a gap in r²SCAN+rVV10 is usually too narrow, so it needn't be nearer the real one than the gap without."], "values": {"formation_energy_eV_per_atom": -1.634, "energy_above_hull_meV_per_atom": 25, "cohesive_energy_eV_per_atom": 3.04, "band_gap_eV": 4.23, "gap_is_direct": false, "least_direct_gap_eV": 4.26, "density_g_per_cm3": 4.0, "volume_Å3_per_atom": 27.63, "magnetic_order": "none", "formation_energy_with_spin_orbit_eV_per_atom": -1.618, "band_gap_with_spin_orbit_eV": 3.98, "least_direct_gap_with_spin_orbit_eV": 4.0, "dimensions_of_bonding": 3, "is_polar": false, "nearest_neighbours_Å": {"Na–Br": 2.85, "Tl–Br": 3.2}, "neighbours": {"Na1": "6 Br (2 at 2.85 and 4 at 3.05 Å) [NaBr₆ octahedron, angles 83 to 97°]", "Na2": "6 Br (2 at 2.89, 2 at 2.99 and 2 at 3.07 Å) [NaBr₆ octahedron, angles 86 to 98°]", "Na3": "6 Br (2 at 2.99, 2 at 3.00 and 2 at 3.03 Å) [NaBr₆ octahedron, angles 87 to 97°]", "Tl": "6 Br (4 at 3.20 and 2 at 3.21 Å) [TlBr₆ octahedron]", "Br1": "5 Na (1 at 2.85, 2 at 2.99 and 2 at 3.03 Å) and 1 Tl at 3.21 Å", "Br2": "5 Na at 2.89 to 3.07 Å and 1 Tl at 3.20 Å"}, "lowest_mixture_of_other_formulas": [{"formula": "NaBr", "space_group": "Fm-3m", "share_of_atoms": 0.833, "formation_energy_eV_per_atom": -1.8, "structure_is_from": "the Materials Project"}, {"formula": "TlBr", "space_group": "Pm-3m", "share_of_atoms": 0.167, "formation_energy_eV_per_atom": -0.954, "structure_is_from": "the Materials Project"}], "energy_above_that_mixture_meV_per_atom": 25}, "structure": {"cell": {"a": 7.422, "b": 12.836, "c": 7.391, "beta": 109.68}, "sites": [["Na", "2a", 0, 0, 0], ["Na", "4g", 0, 0.3384, 0], ["Na", "4h", 0, 0.1681, 0.5], ["Tl", "2d", 0, 0.5, 0.5], ["Br", "4i", 0.2343, 0, 0.7641], ["Br", "8j", 0.2346, 0.1776, 0.2404]], "relaxed_in": "r²SCAN+rVV10", "before_relaxation": {"source": "a calculated one from the Alexandria database", "space_group": "C2/m", "cell": {"a": 7.584, "b": 13.123, "c": 7.559, "beta": 109.69}, "sites": [["Na", "2a", 0, 0, 0], ["Na", "4g", 0, 0.3369, 0], ["Na", "4h", 0, 0.1685, 0.5], ["Tl", "2d", 0, 0.5, 0.5], ["Br", "4i", 0.2361, 0, 0.7652], ["Br", "8j", 0.235, 0.1771, 0.242]]}}, "notes_on_the_results": {"notes": ["Through their 6 Br, Na1 and Na2 each share edges with 10 Na and 2 Tl, and corners with 4 Na (Na–Br–Na 173°) and 2 Tl. Through its 6 Br, Na3 shares edges with 9 Na and 3 Tl, and corners with 6 Na (Na–Br–Na 173°). Through its 6 Br, Tl shares edges with 12 Na, and corners with 6 Na.", "The relaxed crystal is itself among the listed phases, one from Alexandria.", "No moments survive from a start with parallel spins.", "The band gap is indirect, from a point near k = (0.23, 0, 0.28) to a point near k = (0.01, 0, −0.36). At their nearest, the two edges' k-points lie 0.20 Å⁻¹ apart. The least direct gap lies at the zone-boundary point k = (0, 0, 0.5). Here k is in the reciprocal axes of the conventional cell."], "on_the_method": {"known_error": "On compounds with a large volume per atom in our tests, it missed measured formation enthalpies by 0.06 eV per atom and volumes by 1.7% on average. Its competing phases and elements may have used any of our builds. Put on one zero, their energies agreed within 0.13 meV per atom in nine of ten, but about one magnetic run in fifty ended in another state."}}, "run_times": {"relaxation_and_ground_state": ["The learned potential PET-MAD, first guess at the structure, which DFT may not use (12 atoms): 11 s on 4 vCPUs (Intel Xeon).", "Our DFT code, r²SCAN+rVV10 single point, 2 runs (12 atoms, 3×3×3 k-mesh): 13 s and 19 s (spin-polarised) on 4 vCPUs (Intel Xeon).", "Our DFT code, r²SCAN+rVV10 relaxation, 2 runs (12 atoms): 7 s (3×3×3 k-mesh, 5 steps) and 10 s (5×5×5 k-mesh, 2 steps) on 16 vCPUs (Intel Xeon).", "Our DFT code, r²SCAN+rVV10 single point with band energies, 3 runs (12 atoms, 3×3×3 k-mesh): from 9 s (bands at 49 k-points) to 11 s (bands at 77 k-points) on 16 vCPUs (Intel Xeon), summing to 30 s.", "Our DFT code, r²SCAN+rVV10+SOC single point with band energies, 2 runs (12 atoms, 3×3×3 k-mesh): 9 s (bands at 13 k-points) and 9 s (with a search for the band edges over many further k-points) on 16 vCPUs (Intel Xeon).", "Together these used 20 vCPU-minutes."]}}